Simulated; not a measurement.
{"formula": "CaMg2BiAs", "space_group": "P3m1", "property": "lattice thermal conductivity", "of": {"temperature_K": 600}, "method": {"name": "the phonons' Boltzmann equation with three-phonon, four-phonon and isotope scattering, and wave-like tunnelling between branches, on forces from r²SCAN+rVV10", "program": "The DFT code, phono3py 4.13 and FourPhonon 1.3, with our own scripts for the force constants", "known_error": "In our test of r²SCAN near 300 K on 44 crystals that are bonded in three dimensions, it lay typically 13% above single crystals' measured values and 50% above polycrystals', and one in ten was off by a factor of 2."}, "notes": ["Bi and As are ordered here on sites with like surroundings, over which a real sample may mix them at random. The conductivity is the ordered model's. Scattering by disorder is left out, so the disordered alloy's may be several times lower, above all where it mixes unlike masses.", "The conductivity is a mean over directions, for the perfect lattice as it is at 0 K, whether or not that survives to this temperature.", "The force constants were fitted to the forces in 166 randomly displaced supercells, with Born charges found by perturbation theory with r²SCAN.", "The strongest bonds set the cubic forces' share, which says little of a loosely held atom.", "The carriers' medians are weighted by the heat that each mode carries, and that of the free path needn't be the product of the other two. These medians follow whichever modes still carry the heat, so more scattering can raise them.", "Branches are counted from the lowest at each wavevector.", "The phonons' mesh has 2,601 wavevectors, and a listed mode's share of the heat is that of all its equivalent wavevectors together. The modes nearest Γ also stand for the longer waves that the mesh misses, so their shares, and those of the lowest frequencies, depend on the mesh.", "Tunnelling between branches is in the conductivity, and is left out of the shares of the heat and of the medians.", "An element's sites are numbered in the order in which the structure lists them.", "Wavevectors q are in the reciprocal axes of the conventional cell.", "The vibrations are calculated without spin–orbit coupling, which can shift them with such heavy atoms.", "The remaining notes are on the crystal's structure and ground state.", "The ground state's two gaps alone don't show whether spin–orbit coupling has inverted the bands.", "Without spin–orbit coupling, the gap in r²SCAN+rVV10 of a compound of Pb, Bi or Po can be far wider than the real one, as it is in PbTe and Bi₂Te₃.", "With spin–orbit coupling a gap in r²SCAN+rVV10 is usually too narrow, unless the bands are inverted, so it needn't be nearer the real one than the gap without."], "values": {"conductivity_W_per_m_K": 1.7, "conductivity_by_axis_W_per_m_K": {"a": 1.8, "b": 1.8, "c": 1.6}, "isotopically_pure_conductivity_W_per_m_K": 1.7, "conductivity_in_100_nm_grains_W_per_m_K": 1.3, "conductivity_by_axis_within_one_100_nm_grain_W_per_m_K": {"a": 1.4, "b": 1.4, "c": 1.0}, "frequency_below_which_heat_is_carried_in_100_nm_grains_cm-1": {"50%": 47, "90%": 125}, "percent_of_heat_by_the_lowest_three_branches_in_100_nm_grains": 74, "lattice_thermal_diffusivity_mm2_per_s": 1.1, "isochoric_heat_capacity_MJ_per_m3_K": 1.55, "heat_carriers": {"median_free_path_nm": 22, "median_speed_km_per_s": 2.1, "median_lifetime_ps": 11, "percent_of_heat_capacity_that_carries_half_the_heat": 0.92}, "frequency_below_which_heat_is_carried_cm-1": {"50%": 41, "90%": 117}, "percent_of_heat_by_frequency_cm-1": {"0 to 20": 10, "20 to 40": 39, "40 to 60": 26, "60 to 80": 6, "80 to 100": 4, "100 to 120": 6, "120 to 140": 4, "140 to 160": 1, "over 160": 4}, "percent_of_heat_by_branch": {"1": 30, "2": 22, "3": 28, "4": 6, "5": 6, "6": 2, "7 to 15": 5}, "modes_that_carry_the_most_heat": [{"branch": 3, "at": "q = (1/17, 0, 0)", "equivalent_wavevectors": 6, "frequency_cm-1": 21, "speed_km_per_s": 4.2, "lifetime_ps": 38, "percent_of_heat": 5.3}, {"branch": 3, "at": "q = (0, 0, 1/9)", "equivalent_wavevectors": 2, "frequency_cm-1": 20, "speed_km_per_s": 4.0, "lifetime_ps": 95, "percent_of_heat": 4.5}, {"branch": 3, "at": "q = (0, 1/17, 1/9)", "equivalent_wavevectors": 6, "frequency_cm-1": 30, "speed_km_per_s": 4.0, "lifetime_ps": 26, "percent_of_heat": 2.9}, {"branch": 2, "at": "q = (1/17, 0, 1/9)", "equivalent_wavevectors": 6, "frequency_cm-1": 18, "speed_km_per_s": 2.4, "lifetime_ps": 54, "percent_of_heat": 2.2}, {"branch": 1, "at": "q = (1/17, 0, 1/9)", "equivalent_wavevectors": 6, "frequency_cm-1": 18, "speed_km_per_s": 2.4, "lifetime_ps": 54, "percent_of_heat": 2.2}, {"branch": 1, "at": "q = (0, 1/17, 1/9)", "equivalent_wavevectors": 6, "frequency_cm-1": 18, "speed_km_per_s": 2.4, "lifetime_ps": 48, "percent_of_heat": 2.0}, {"branch": 1, "at": "q = (1/17, 1/17, 2/9)", "equivalent_wavevectors": 12, "frequency_cm-1": 31, "speed_km_per_s": 2.1, "lifetime_ps": 43, "percent_of_heat": 1.9}, {"branch": 3, "at": "q = (1/17, 1/17, 0)", "equivalent_wavevectors": 6, "frequency_cm-1": 36, "speed_km_per_s": 3.8, "lifetime_ps": 19, "percent_of_heat": 1.7}], "heat_capacity_weighted_anharmonic_linewidth_percent_of_frequency": 3.8, "cubic_forces_at_classical_thermal_displacements_percent_of_harmonic": 28, "four_phonon_percent_of_heat_carrying_phonons_scattering": 12, "tunnelling_percent_of_conductivity": 6}, "structure": {"cell": {"a": 4.535, "c": 7.38}, "sites": [["Ca", "1a", 0, 0, 0], ["Mg", "1b", "1/3", "2/3", 0.3395], ["Mg", "1c", "2/3", "1/3", 0.5992], ["Bi", "1b", "1/3", "2/3", 0.7441], ["As", "1c", "2/3", "1/3", 0.2346]], "relaxed_in": "r²SCAN+rVV10", "starting_structure": "a calculated one from the Open Quantum Materials Database"}, "ground_state": {"method": "r²SCAN+rVV10", "program": "dft", "energy_above_hull_meV_per_atom": 38, "magnetic_order": "none"}, "notes_on_the_results": {"notes": ["The conductivity would be 14% higher without four-phonon scattering, and unchanged in the relaxation-time approximation.", "Our own correction for the longest sound waves, which phono3py's mesh samples poorly, gives 10% of the conductivity.", "The grains' walls are taken to scatter every phonon. The conductivity in grains includes 0.10 W/(m K) of tunnelling, which was calculated again with the walls' scattering added to the modes' widths. The values by axis within one grain include tunnelling.", "Tunnelling isn't calculated again for the mean values without four-phonon scattering and with one isotope of each element, but is held at 0.10 W/(m K).", "By the fitted force constants, the lowest optical mode at Γ is 85 cm⁻¹, moving the atoms mostly perpendicular to c, with 52% of its kinetic energy on As, 34% on Bi and 12% on Mg (11% on Mg1); and the lowest mode of the waves that double the cell, at A, is 46 cm⁻¹, moving the atoms mostly perpendicular to c, with 87% of its kinetic energy on Bi. A mode can be low because its atoms are heavy, so these shares needn't show which atom is held most loosely.", "A separate calculation of its harmonic spectrum, by frozen waves, found no imaginary mode at its own wavevectors."]}, "run_times": {"this_property": ["Drawing of randomly displaced supercells: 1 s on 4 vCPUs (AMD EPYC).", "r²SCAN+rVV10 single point, 100 runs: from 6 s (25 atoms, 12 k-points) to 21 s (30 atoms, 3×3×3 k-mesh) on 16 vCPUs (AMD EPYC), summing to 16 min.", "r²SCAN+rVV10 single point, 70 runs: from 12 s (20 atoms, 2×2×2 k-mesh) to 20 s (20 atoms, 16 k-points) on 4 vCPUs (AMD EPYC), summing to 19 min.", "r²SCAN DFPT permittivity and Born charges with their ground state (5 atoms, 240 k-points, 648-point k-mesh for the density and further k-points of its own for the field's response): 22 s on 16 vCPUs (AMD EPYC).", "phono3py and FourPhonon, phonon Boltzmann transport with three-phonon scattering and randomly sampled four-phonon processes, after a fit of force constants to given forces (5 atoms, 2,601 three-phonon q-points): 3.0 min on 16 vCPUs (AMD EPYC).", "Together these used 6.5 vCPU-hours."]}}